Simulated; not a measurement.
{"formula": "Li2Ti2NiPdGa2", "space_group": "P-4m2", "property": "band gap", "method": {"name": "HSE06, without phonons or spin–orbit coupling, but for the values that name the coupling", "program": "dft", "known_error": "In our tests on eight compounds of Cr, Fe, Co or Ni without moments, HSE06's gap was always wider than the measured one, by 0.5 to 2.3 eV, about as much as it lay above plain r²SCAN's."}, "notes": ["HSE06's band edges were sought on its k-mesh, at points where the ground state's bands lie at or near their edges, and where its own levels pointed to a narrower gap. So a place that symmetry doesn't fix is usually taken from those bands, and is only rough.", "Coordinates of k are in the reciprocal axes of the conventional cell."], "structure": {"cell": {"a": 4.21, "c": 6.022}, "sites": [["Li", "1a", 0, 0, 0], ["Li", "1c", 0.5, 0.5, 0.5], ["Ti", "2g", 0, 0.5, 0.2376], ["Ni", "1b", 0.5, 0.5, 0], ["Pd", "1d", 0, 0, 0.5], ["Ga", "2g", 0, 0.5, 0.7596]], "relaxed_in": "r²SCAN", "starting_structure": "a calculated one from the Open Quantum Materials Database"}, "values": {"band_gap_eV": 0.81, "gap_type": "indirect", "valence_top_at": "near k = (0.32, 0, 0)", "conduction_bottom_at": "M", "least_direct_gap_eV": 1.27, "least_direct_gap_at": "Γ", "band_gap_with_spin_orbit_eV": 0.81}, "ground_state": {"method": "r²SCAN", "program": "dft", "energy_above_hull_meV_per_atom": 5, "band_gap_eV": 0.63, "magnetic_order": "none"}, "notes_on_the_results": {"notes": ["Spin–orbit coupling doesn't change the gap in r²SCAN on this structure, and so is taken not to change HSE06's."]}, "run_times": {"this_property": ["HSE06 single point with band energies (8 atoms, 245 k-points, bands at 7 k-points): 32 s on 16 vCPUs (Intel Xeon).", "r²SCAN+SOC single point with band energies (8 atoms, 150 k-points, with a search for the band edges over many further k-points): 20 s on 16 vCPUs (Intel Xeon).", "Together these used 14 vCPU-minutes.", "Of these, the runs added for a study of the band edges with spin–orbit coupling (methods run: r²SCAN+SOC) used 5.3 vCPU-minutes.", "A calculation may also rest on runs that weren't added for it."]}}